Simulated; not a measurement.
{"formula": "Ba2CuHgO4", "space_group": "P4/mmm", "property": "relaxed structure and formation energy", "method": {"name": "r²SCAN+U (U = 3 eV on Cu)", "program": "dft", "known_error": "On oxides, oxysalts and halides of mono- and divalent Cu in our tests, each left out of the fit of its elements' energies, it missed measured formation enthalpies by 0.02 eV per atom on average. Its competing phases and elements may have used one too. Put on one zero, their energies agreed within 0.13 meV per atom in nine of ten, but about one magnetic run in fifty ended in another state."}, "notes": ["A learned potential took the relaxation's first steps, and DFT finished it. No distortion of lower symmetry was looked for, except any that an order of spins or orbitals brings, so the crystal may be unstable against one.", "The values with spin–orbit coupling rest on a further run, with no atom moved and the spins started along c. All the others leave it out.", "The hull is built from a list of measured and predicted phases of these elements, in the same method. Most of those were relaxed by a learned potential and then loosely by DFT, which in a few left the potential's cell as it was.", "The energies of the metals with a U, and of O₂, F₂ and Cl₂, each have a shift that is fitted to measured formation enthalpies.", "A label such as O1 counts that element's sites, in the structure's order.", "The formation energy is relative to bcc Ba, Cu's fitted energy, solid Hg and O₂'s fitted energy.", "Our list of phases has no other structure of this formula, so none was compared.", "Its gap is called direct or indirect in the zone of the magnetic cell, which is twice as large as the crystal's primitive cell and folds its bands.", "In our tests on ten oxides and oxychlorides of divalent Cu, the gap in r²SCAN with a U missed measured ones by 0.4 eV on average, and was from 1.0 too narrow to 0.4 too wide.", "r²SCAN+U can choose the wrong magnetic order, or give one to a crystal that really has none."], "caution": "Some of these results are doubtful; see the notes after them.", "values": {"formation_energy_eV_per_atom": -1.891, "energy_above_hull_meV_per_atom": 0, "band_gap_eV": 1.01, "gap_is_direct": false, "least_direct_gap_eV": 1.81, "density_g_per_cm3": 6.85, "volume_Å3_per_atom": 18.26, "magnetic_order": "antiferromagnetic", "kind_of_order_is_decided_in_this_method": true, "net_moment_μB_per_formula_unit": 0.0, "formation_energy_with_spin_orbit_eV_per_atom": -1.899, "band_gap_with_spin_orbit_eV": 1.0, "dimensions_of_bonding": 3, "is_polar": false, "nearest_neighbours_Å": {"Cu–O": 1.95, "Hg–O": 1.97, "Ba–O": 2.71}, "neighbours": {"Ba": "8 O (4 at 2.71 and 4 at 2.92 Å)", "Cu": "6 O (4 at 1.95 and 2 at 2.83 Å) [CuO₄ square]", "Hg": "2 O at 1.97 Å (180° apart)", "O1": "2 Cu at 1.95 Å (180° apart) and 4 Ba at 2.71 Å", "O2": "1 Hg at 1.97 Å, 1 Cu at 2.83 Å and 4 Ba at 2.92 Å"}, "shortest_distances_of_other_pairs_Å": {"Ba–Cu": 3.34, "Ba–Ba": 3.76, "Cu–Cu": 3.9, "Hg–Hg": 3.9}, "lowest_mixture_of_other_formulas": [{"formula": "BaCuO2", "space_group": "Cmcm", "share_of_atoms": 0.5, "formation_energy_eV_per_atom": -1.914, "structure_is_from": "the Materials Project"}, {"formula": "BaHgO2", "space_group": "R-3m", "share_of_atoms": 0.5, "formation_energy_eV_per_atom": -1.852, "structure_is_from": "the Materials Project"}], "energy_above_that_mixture_meV_per_atom": -8}, "structure": {"cell": {"a": 3.9, "c": 9.603}, "sites": [["Ba", "2g", 0, 0, 0.1956], ["Cu", "1c", 0.5, 0.5, 0], ["Hg", "1d", 0.5, 0.5, 0.5], ["O", "2f", 0, 0.5, 0], ["O", "2h", 0.5, 0.5, 0.2944]], "relaxed_in": "r²SCAN+U (U = 3 eV on Cu)", "before_relaxation": {"source": "a calculated one from the Materials Project", "space_group": "P4/mmm", "cell": {"a": 3.934, "c": 9.828}, "sites": [["Ba", "2g", 0, 0, 0.1956], ["Cu", "1c", 0.5, 0.5, 0], ["Hg", "1d", 0.5, 0.5, 0.5], ["O", "2f", 0, 0.5, 0], ["O", "2h", 0.5, 0.5, 0.295]]}}, "notes_on_the_results": {"notes": ["The relaxed crystal is itself among the listed phases, one from the Materials Project, and the Materials Project or the COD lists a sample in its space group.", "Occupations of the d shells' natural orbitals, out of 1 for each spin, with U = 3 eV on Cu: Cu, majority 1.00 × 3, 0.98, 0.97 and minority 1.00 × 3, 0.97, 0.45.", "The electrons with a U may settle in several states, and this is the lowest that a search found in this cell."]}, "run_times": {"relaxation_and_ground_state": ["r²SCAN+U single point, 14 runs: from 9 s (8 atoms, 72 k-points, spin-polarised) to 36 s (8 atoms, 196 k-points, spin-polarised, light settings) on 4 vCPUs (AMD EPYC), summing to 4.0 min.", "r²SCAN+U single point, 2 runs (16 atoms, spin-polarised, light settings): 10 s (108 k-points) and 11 s (128 k-points) on 16 vCPUs (AMD EPYC).", "r²SCAN+U search for the lowest filling of the orbitals, 2 runs (spin-polarised, light settings): 9 s (16 atoms, 9 k-points) and 15 s (8 atoms, 16 k-points) on 4 vCPUs (AMD EPYC).", "r²SCAN+U relaxation, 2 runs (spin-polarised): 12 s (8 atoms, 256 k-points, 5 steps) and 14 s (16 atoms, 147 k-points, 4 steps) on 16 vCPUs (AMD EPYC).", "r²SCAN+U single point with band energies, 2 runs (16 atoms, 147 k-points, spin-polarised): 18 s (bands at 51 k-points) and 18 s (bands at 34 k-points) on 16 vCPUs (AMD EPYC).", "r²SCAN+U single point with band energies (16 atoms, 25 k-points, bands at 11 k-points, spin-polarised): 18 s on 4 vCPUs (AMD EPYC).", "r²SCAN+U+SOC single point with band energies (16 atoms, 25 k-points, bands at 11 k-points): 62 s on 16 vCPUs (AMD EPYC).", "Together these used 57 vCPU-minutes."]}}